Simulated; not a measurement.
{"formula": "Ag10Si3S11", "space_group": "P-1", "property": "point defect", "of": {"defect": "Cr on Ag's site", "site": ["Ag", "2i", 0.0087, 0.2668, 0.3129]}, "method": {"name": "r²SCAN supercell at one k-point, searched from several starting structures in PBEsol, corrected for its size, and set against HSE06's band edges", "program": "VASP 6.6.1, with our DFT code for the band edges and the permittivity, and pydefect 0.10.1 for the correction", "known_error": "Twenty-nine levels of Ti to Cu, nearly all in tetrahedral semiconductors, were 0.2 eV from measured ones on average, but both in gaps of over 3.5 eV were 0.8 too high; formation energies were 0.5 eV off for Schottky and Frenkel pairs, nearly all in halides, and a like calculation of neutral oxygen vacancies was 0.8 eV off."}, "notes": ["The remaining notes are on the crystal's structure and ground state.", "r²SCAN puts Cu's and Ag's filled d levels too high, so such a compound's gap is typically 0.6 to 1.1 eV too narrow, and can close."], "caution": "Some of these results are doubtful; see the notes after them.", "structure": {"cell": {"a": 6.433, "b": 12.389, "c": 13.569, "alpha": 68.7, "beta": 80.06, "gamma": 79.15}, "sites": [["Ag", "2i", 0.0087, 0.2668, 0.3129], ["Ag", "2i", 0.0588, 0.687, 0.4706], ["Ag", "2i", 0.1143, 0.9625, 0.6534], ["Ag", "2i", 0.2051, 0.5852, 0.0357], ["Ag", "2i", 0.2349, 0.4007, 0.8316], ["Ag", "2i", 0.2864, 0.8375, 0.1225], ["Ag", "2i", 0.2851, 0.3615, 0.6297], ["Ag", "2i", 0.3278, 0.0234, 0.9009], ["Ag", "2i", 0.3916, 0.9674, 0.2989], ["Ag", "2i", 0.3367, 0.7308, 0.8108], ["Si", "2i", 0.1938, 0.1793, 0.0639], ["Si", "2i", 0.3024, 0.5137, 0.3021], ["Si", "2i", 0.4845, 0.2094, 0.4604], ["S", "2i", 0.0168, 0.5258, 0.6647], ["S", "2i", 0.0312, 0.3285, 0.1049], ["S", "2i", 0.1053, 0.0175, 0.1782], ["S", "2i", 0.1111, 0.2021, 0.911], ["S", "2i", 0.1945, 0.8639, 0.5141], ["S", "2i", 0.285, 0.1564, 0.609], ["S", "2i", 0.3232, 0.6796, 0.3084], ["S", "2i", 0.3954, 0.1718, 0.3365], ["S", "2i", 0.4704, 0.4962, 0.1577], ["S", "2i", 0.4705, 0.8186, 0.9456], ["S", "2i", 0.4819, 0.3963, 0.4295]], "relaxed_in": "r²SCAN", "starting_structure": "a calculated one from the Materials Project"}, "values": {"host_band_gap_eV": 2.01, "stable_charges": [2, 1, 0], "transition_levels": [{"charges": "+2/+1", "above_valence_band_eV": 0.28, "below_conduction_band_eV": 1.73}, {"charges": "+1/0", "above_valence_band_eV": 1.25, "below_conduction_band_eV": 0.76}], "formation_energy_with_fermi_level_at_valence_band_top_eV": {"+2": 0.25, "+1": 0.53, "0": 1.78}, "formation_energy_with_fermi_level_in_mid_gap_eV": 1.54, "growth_for_these_energies": {"favours_the_defect": "most", "chemical_potentials_from_elements_at_0_K_eV": {"Cr": -1.87, "Ag": 0.0}, "in_equilibrium_with": ["elemental Ag", "solid SiS₂ from the Materials Project", "solid AgCrS₂ (structure by analogy)"]}, "unpaired_electrons": {"+2": 3, "+1": 4, "0": 5}, "capture_of_a_carrier": {"charge_before": 0, "captures": "hole", "zero_phonon_line_eV": 1.25, "relaxation_energy_eV": 0.26, "mean_phonon_energy_meV": 33, "huang_rhys_factor": 7.8, "classical_barrier_to_nonradiative_capture_eV": 0.94, "emission_peak_if_radiative_eV": 0.99, "emission_width_at_300_K_eV": 0.29}}, "ground_state": {"method": "r²SCAN", "program": "our DFT code", "energy_above_hull_meV_per_atom": 0, "magnetic_order": "none"}, "notes_on_the_results": {"notes": ["Charges from +5 to −1 were calculated, in a supercell of 96 atoms whose images lie 12.8 Å apart. There, at one mean-value k-point, away from Γ, VASP relaxed 42 defect structures with PBEsol, and then, with r²SCAN, the best at each charge that the defect held. A relaxation stops, often at its first step in the second functional, once it is predicted to gain under 4 meV more in the first or 8 meV in the second, and that gain is counted. One that runs out of steps may have up to 50 meV left. The size correction (after Kumagai and Oba) uses a static permittivity of 11.3 to 14.7 by axis. Of three sites it is on the one that is lowest at a charge of +3, by 0.29 and 0.61 eV in PBEsol. Its other charges were started only there, and on another site its levels may differ. Of the ten sites that Ag has, only three were calculated.", "Aligned by the mean electrostatic potential, HSE06's valence-band top lies 0.48 eV below r²SCAN's, and its conduction-band bottom 0.15 eV above r²SCAN's, whose gap is 1.38 eV with the supercell's settings. Unless it is said below, a deep level stays put while those edges move, so its depth changes by that edge's shift.", "At a charge of +2, with three unpaired electrons and 88% of the atoms' spin on one Cr, it has 4 S at 2.35 to 2.41 Å and 2 Ag at 2.98 Å, where Ag had 4 S at 2.56 to 2.67 Å and 2 Ag at 2.95 to 3.00 Å, and one Ag atom has moved 1.2 Å off its site. At a charge of +1, with four unpaired electrons and 95% of the atoms' spin on one Cr, it has 4 S at 2.39 to 2.56 Å and 2 Ag at 3.03 to 3.08 Å, where Ag had 4 S at 2.56 to 2.67 Å and 2 Ag at 2.95 to 3.00 Å. At a charge of 0, with five unpaired electrons and 93% of the atoms' spin on one Cr, it has 4 S at 2.49 to 2.56 Å and 2 Ag at 2.96 to 3.01 Å, where Ag had 4 S at 2.56 to 2.67 Å and 2 Ag at 2.95 to 3.00 Å.", "At a charge of 0 the defect can capture a hole from the valence-band top, which frees 1.25 eV. The atoms then move, by 4.0 amu^½ Å in mass-weighted distance, and give 0.26 eV to phonons, so the emission peaks at 0.99 eV. Of that relaxation, 0.11 eV is the correction for the cell's size, mostly for the ions' polarisation beyond it. The motion and its forces are only those within the cell. By the forces that set off that motion, the phonons' mean energy is 33 meV, and so the Huang–Rhys factor is 7.8. That makes the band 0.22 eV wide at half its height in the cold, and 0.29 eV at 300 K. The two states' parabolas cross 0.94 eV up, which is the classical barrier to capture without light. Any error in HSE06's gap passes into these energies. Stiff modes rule the phonons' mean energy, so the Huang–Rhys factor is a lower bound. This isn't the light of a transition within Cr's own d or f shells, which wasn't calculated. In our tests in GaN, this method's emission peaks were 0.15 to 0.9 eV too low.", "Where Cr has a partly filled d or f shell, its levels are less sure, since r²SCAN misplaces such a shell. That near the valence-band top, and at so high a charge, (+2/+1) may not lie in the gap at all, given the error of the correction for the cell's size.", "With the Fermi level at the valence-band top, the formation energy is 1.88 eV at a charge of +3 and 6.41 eV at −1. By these runs those charges are never stable, and in a larger cell the defect may not keep them.", "The level (+2/+1) lies inside r²SCAN's own valence band, and would leave the gap if it moved with that edge to HSE06's. Only the nearest neighbours are listed, so longer bonds may be left out.", "The remaining notes are on the crystal's structure and ground state.", "The crystal's relaxation moved far from the starting structure."]}, "run_times": {"this_property": ["Our DFT code, r²SCAN single point (48 atoms, 12 k-points): 7 s on 16 vCPUs (AMD EPYC).", "Our DFT code, HSE06 single point with band energies (48 atoms, 6 k-points, bands at 1 k-point): 4.8 min on 32 vCPUs (Intel Xeon).", "Our DFT code, r²SCAN single point with band energies (48 atoms, 30 k-points, bands at 4 k-points): 61 s on 16 vCPUs (Intel Xeon).", "Our DFT code, r²SCAN DFPT Γ-point phonons, permittivity and Born charges with their ground state (48 atoms, 24 k-points, further k-points of its own for the field's response): 38 min on 16 vCPUs (Intel Xeon).", "Our DFT code, r²SCAN DFPT Γ-point phonons with their ground state (48 atoms, 72 k-points): 70 min on 16 vCPUs (Intel Xeon).", "pydefect, finite-size charge corrections, 49 runs: 2 to 4 s each on 4 vCPUs, summing to 1.9 min.", "Its runs, timed or not, include those on the perfect crystal, and any on an element, but not those behind its hull of competing phases."]}}